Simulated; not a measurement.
{"formula": "Cs6AlS4", "space_group": "P6_3mc", "property": "magnetic ground state among collinear orders", "method": {"name": "r²SCAN+rVV10", "program": "dft", "known_error": "On insulators without a U in our tests, it told rightly whether a magnet has a net moment or is an antiferromagnet in 124 of 135, missed measured ordered moments by 0.4 μB on average, and gave an order to 9 of 22 that really have none. Its competing phases and elements may have used any of our builds. Put on one zero, their energies agreed within 0.13 meV per atom in nine of ten, but about one magnetic run in fifty ended in another state."}, "notes": ["The moments are spins alone, and a site's is that within a sphere whose radius is about 0.4 of its atom's shortest bond.", "A label such as Cs1 counts that element's sites, in the structure's order."], "caution": "Some of these results are doubtful; see the notes after them.", "structure": {"cell": {"a": 10.669, "c": 8.257}, "sites": [["Cs", "6c", 0.1366, 0.8634, 0], ["Cs", "6c", 0.4675, 0.5325, 0.3009], ["Al", "2b", "1/3", "2/3", 0.7009], ["S", "2b", "1/3", "2/3", 0.98], ["S", "6c", 0.2158, 0.7842, 0.6121]], "relaxed_in": "r²SCAN+rVV10", "starting_structure": "a calculated one from the Alexandria database"}, "values": {"magnetic_order": "antiferromagnetic", "kind_of_order_is_decided_in_this_method": true, "net_moment_μB_per_formula_unit": 0.0, "site_moments_μB": {"Cs1": [0.01, -0.01]}, "list_of_orders": [{"order": "the ground state's order (spins opposed in all of the Cs1–Cs1 pairs at 4.83 Å and 2/3 at 6.31 Å)", "energy_meV_per_magnetic_atom": -10.7}, {"order": "spins opposed in all of the Cs1–Cs1 pairs at 4.83 Å and none at 6.31 Å", "energy_meV_per_magnetic_atom": -10.7}, {"order": "spins opposed in 2/3 of the Cs1–Cs1 pairs at 6.31 Å", "energy_meV_per_magnetic_atom": -6.0}, {"order": "an opposed order", "energy_meV_per_magnetic_atom": -5.7}, {"order": "parallel spins", "energy_meV_per_magnetic_atom": 0}]}, "ground_state": {"method": "r²SCAN+rVV10", "program": "dft", "energy_above_hull_meV_per_atom": 2}, "notes_on_the_results": {"notes": ["By their coarse meshes of k-points, the list's energies can be several meV off.", "Spins are parallel out to 4.37 Å, and opposed in all of the Cs1–Cs1 pairs at 4.84 Å and in 2/3 at 6.30 Å. Each spin is spread over several atoms or lies between them. The spin density's absolute value adds up to 0.82 μB per formula unit, and the moments within atomic spheres, without their signs, to 0.03. The state that counts as parallel spins has a net moment of 0.99 μB per formula unit.", "This is the lowest state found from 16 collinear starts. The list's distances and energies, per magnetic atom, are from rougher runs with fewer k-points, on the structure relaxed from parallel spins. With the two compared states relaxed and with the full k-points, this state lies 11.4 meV per magnetic atom below parallel spins. Most of the moment lies outside the spheres of the atoms that count as magnetic, so these energies aren't couplings between those atoms' spins. The list leaves out the starts that lost their opposed spins, or that were compared only on other k-points, and some higher states. In the list, the state at 0 is a metal. The atoms that count as magnetic here are half of the Cs."]}}